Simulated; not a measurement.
{"film": "amorphous In–Zn oxide (In:Zn = 1:5)", "defect": "none", "method": "Plane-wave PAW DFT in VASP 6.6.1, with the potentials In_d, Ga_d_GW, Zn, O and H, at 450 eV, in a periodic amorphous cell of about 72 metal atoms, made self-consistent at the one k-point (¼, ¼, ¼). Each run begins with a rough one in PBEsol, which in a charged cell gives a BRMIX warning, as it starts from neutral atoms. Every run is a single point at a structure that r²SCAN relaxed in our DFT code, in a cell that a learned potential had quenched. r²SCAN and LAK are meta-GGAs, and HSE06 is a screened hybrid. A quadrupole coupling, as NMR sees it, is C_Q = eQV_zz/h, where V_zz is the largest principal value in size of the electric field gradient at the nucleus, with the atoms at rest and no spin. η is that tensor's asymmetry, from 0 to 1, and near 1 the sign of C_Q means little. Q is 2.85783 for ²H, −25.58 for ¹⁷O, 772 for ¹¹⁵In, 107 for ⁷¹Ga and 122 for ⁶⁷Zn, in mb (Pyykkö, Mol. Phys. 116, 1328, 2018), the last good to 8%. The cores are frozen, so their polarisation is left out. Semicore r²SCAN frees the s and p shells under the metals' d shells, with their _sv_GW potentials at 520 eV. In, Ga and Zn count as bonded to O within 2.65, 2.35 and 2.5 Å, and to H within 2.45, 2.2 and 2.25, and H to O within 1.3.", "film's_making": "The film is modelled by 6 cubic, periodic and stoichiometric cells of 150 atoms, with no surface and no hydrogen of their own. A learned potential cooled each from a melt, at 30 K/ps from 1,900 to 700 K, at no pressure. Most compositions were cooled more slowly, but those like this one then tend to crystallise. 2 more of this film's cells were dropped for beginning to crystallise. r²SCAN relaxed the cells to zero pressure, though a cube keeps a shear stress of about 1 GPa, and aged them: it put a vacancy (neutral, and +2) or a proton at each O, or a hydride beside each metal atom, relaxed, undid that and relaxed again, and kept any form that was over 0.04 eV lower with no O–O or metal–metal bond. A wider search can still find lower ones. A sputtered or ALD film isn't made so, and its structure may differ.", "known_errors": "Against PySCF's r²SCAN with all electrons in 11 small molecules, the gradients at In, Ga and Zn were on average 10 to 12% too small with the usual potentials, and 2 to 4% with semicore ones, which free the next s and p shells. With either they were about 4% too small at O, and 3% too large at H. In four cells of amorphous InGaZnO₄, semicore potentials raised In's by 10%, Ga's by 9% and Zn's by 4%. No value here is corrected for that. In five defects' cells with the usual potentials, a cutoff of 600 eV or four k-points moved an element's in r²SCAN by under 1% on average. No larger cell was tried, and no second code has repeated a film.", "lab_check": "Against seven measured couplings of Zn, Ga and O in crystalline oxides and hydroxides, r²SCAN's median miss was 20%, which misses our bar of 15%, LAK's 20% and HSE06's 18%. r²SCAN's were 20 to 26% too small at three Ga, 43% at the one Zn, and up to 17% too large at three O. With semicore potentials, which we tried afterwards, its median miss was 18%. We found none at In or H, or in a film.", "series": "Quadrupole couplings: perfect cells of amorphous In–Zn oxide (In:Zn = 1:5)", "cell": {"name": "cell 4", "atoms": "In12 Zn60 O78", "side_Å": 12.29, "film's_density_g/cm³": 5.92}, "¹¹⁵In": {"columns": "the atom (and its neighbours), its shortest and longest bonds in Å, C_Q in MHz in r²SCAN, LAK, HSE06 and semicore r²SCAN, and η in r²SCAN", "rows": ["0 (5 O) 2.09 2.21 -153 -151 -162 -176 0.49", "1 (5 O) 2.13 2.23 -128 127 -136 151 0.98", "2 (5 O) 2.07 2.32 -276 -274 -293 -296 0.34", "3 (6 O) 2.14 2.30 -88 -87 -94 -96 0.48", "4 (5 O) 2.13 2.18 158 156 166 185 0.59", "5 (5 O) 2.10 2.21 263 259 279 298 0.39", "6 (5 O) 2.06 2.26 120 117 126 134 0.44", "7 (5 O) 2.06 2.43 243 241 260 -255 0.91", "8 (5 O) 2.06 2.37 -257 -255 -271 -275 0.17", "9 (5 O) 2.07 2.28 -94 -94 -98 -107 0.95", "10 (6 O) 2.17 2.29 118 117 123 133 0.52", "11 (5 O) 2.10 2.19 128 125 133 142 0.59"], "mean_size_of_C_Q_MHz": {"all": {"r²SCAN": 169, "LAK": 167, "HSE06": 178, "semicore r²SCAN": 187}, "the 10 with 5 O": {"r²SCAN": 182, "LAK": 180, "HSE06": 192, "semicore r²SCAN": 202}}}, "⁶⁷Zn": {"columns": "the atom (and its neighbours), its shortest and longest bonds in Å, C_Q in MHz in r²SCAN, LAK, HSE06 and semicore r²SCAN, and η in r²SCAN", "rows": ["12 (4 O) 1.93 2.12 21.4 21.9 21.9 21.9 0.18", "13 (4 O) 1.88 2.17 41.3 42.0 41.6 42.4 0.59", "14 (5 O) 2.05 2.19 8.9 9.1 9.0 9.7 0.80", "15 (4 O) 1.93 1.99 -17.9 -18.1 -18.9 -17.7 0.81", "16 (4 O) 1.92 2.11 20.4 20.9 -21.0 21.4 0.98", "17 (4 O) 1.95 2.01 15.5 15.7 15.8 15.7 0.74", "18 (4 O) 1.91 2.03 25.9 26.4 26.5 25.9 0.74", "19 (4 O) 1.91 2.03 -17.7 -18.0 -18.6 -18.4 0.23", "20 (4 O) 1.92 2.17 32.6 33.3 33.3 33.4 0.53", "21 (5 O) 2.00 2.24 9.9 10.1 10.1 10.1 0.58", "22 (4 O) 1.95 2.04 18.1 18.4 18.4 18.5 0.63", "23 (4 O) 1.92 2.04 23.0 23.4 23.3 23.1 0.35", "24 (4 O) 1.88 1.97 -11.4 -11.6 -11.9 -12.0 0.34", "25 (4 O) 1.94 2.05 15.2 15.6 15.7 15.7 0.53", "26 (4 O) 1.95 2.03 -10.0 -10.3 -10.6 -10.6 0.63", "27 (4 O) 1.93 2.09 -25.2 -25.5 -26.4 -25.7 0.08", "28 (4 O) 1.91 2.04 23.5 23.9 23.7 24.7 0.33", "29 (4 O) 1.93 1.99 12.1 12.3 12.4 13.1 0.49", "30 (4 O) 1.93 2.06 17.4 17.7 17.9 18.0 0.40", "31 (4 O) 1.93 2.00 -16.5 -16.7 -17.3 -17.0 0.91", "32 (4 O) 1.96 2.05 -16.8 -17.1 -17.6 -18.6 0.79", "33 (4 O) 1.91 2.05 23.1 23.6 23.6 23.6 0.75", "34 (4 O) 1.93 2.01 5.4 5.4 5.3 6.5 0.37", "35 (3 O) 1.86 1.94 52.4 53.2 53.3 54.2 0.43", "36 (4 O) 1.95 2.11 29.4 30.1 29.5 31.4 0.64", "37 (4 O) 1.94 2.04 -8.5 -8.7 -8.9 -8.5 0.87", "38 (4 O) 1.92 1.98 20.6 20.9 21.2 19.9 0.90", "39 (5 O) 1.94 2.21 -18.4 -18.7 -19.2 -17.6 0.40", "40 (4 O) 1.88 2.17 -37.1 -37.6 -38.7 -38.2 0.86", "41 (5 O) 2.01 2.16 20.0 20.5 20.2 21.1 0.25", "42 (5 O) 1.89 2.46 -20.0 -20.3 -20.9 -20.4 0.60", "43 (4 O) 1.89 2.04 25.8 26.4 26.4 26.4 0.91", "44 (4 O) 1.95 2.03 14.1 14.5 14.5 14.2 0.33", "45 (4 O) 1.94 1.99 8.4 8.5 8.4 8.9 0.84", "46 (4 O) 1.89 2.24 31.7 32.3 32.2 32.0 0.51", "47 (4 O) 1.96 2.06 34.2 35.0 34.5 35.5 0.18", "48 (4 O) 1.88 2.03 16.7 17.1 17.3 17.2 0.63", "49 (4 O) 1.91 2.04 16.1 16.3 16.3 16.1 0.76", "50 (4 O) 1.96 2.03 -20.1 -20.4 -21.2 -20.8 0.41", "51 (4 O) 1.89 2.06 31.4 31.9 31.8 32.5 0.36", "52 (5 O) 1.97 2.23 -15.8 -16.1 -16.4 -16.4 0.68", "53 (4 O) 1.93 2.06 16.8 17.1 17.2 16.7 0.68", "54 (5 O) 1.99 2.14 -8.9 -9.2 -9.0 -9.6 0.85", "55 (4 O) 1.93 2.28 25.0 25.6 25.7 25.5 0.28", "56 (5 O) 1.95 2.23 6.2 6.3 6.4 6.9 0.50", "57 (4 O) 1.92 2.03 13.4 13.6 13.5 15.1 0.26", "58 (4 O) 1.91 2.02 -20.4 -20.7 -21.3 -21.8 0.32", "59 (4 O) 1.93 2.01 -10.7 -11.0 -11.3 -11.2 0.64", "60 (5 O) 2.01 2.18 15.2 15.5 15.1 16.5 0.63", "61 (4 O) 1.92 2.07 16.3 16.6 16.8 15.7 0.35", "62 (4 O) 1.91 2.05 20.0 20.4 20.4 20.4 0.81", "63 (4 O) 1.94 2.21 13.9 14.2 14.2 14.2 0.98", "64 (4 O) 1.92 2.10 20.7 21.2 21.3 21.6 0.90", "65 (4 O) 1.94 2.02 21.9 22.3 22.2 23.2 0.92", "66 (4 O) 1.88 2.02 -22.8 -23.1 -23.9 -23.0 0.73", "67 (4 O) 1.94 2.01 21.6 22.2 22.1 22.1 0.24", "68 (4 O) 1.96 2.06 46.8 47.9 47.1 49.2 0.04", "69 (4 O) 1.94 2.02 -13.0 -13.2 -13.5 -13.6 0.67", "70 (4 O) 1.91 2.03 -19.0 -19.3 -19.9 -19.4 0.88", "71 (4 O) 1.93 2.08 23.6 24.0 24.1 24.7 0.93"], "mean_size_of_C_Q_MHz": {"all": {"r²SCAN": 20.1, "LAK": 20.5, "HSE06": 20.6, "semicore r²SCAN": 20.8}, "the 50 with 4 O": {"r²SCAN": 20.6, "LAK": 21.0, "HSE06": 21.1, "semicore r²SCAN": 21.3}, "the 9 with 5 O": {"r²SCAN": 13.7, "LAK": 14.0, "HSE06": 14.0, "semicore r²SCAN": 14.3}}}, "¹⁷O": {"columns": "the atom (and its neighbours), its shortest and longest bonds in Å, C_Q in MHz in r²SCAN, LAK, HSE06 and semicore r²SCAN, and η in r²SCAN", "rows": ["72 (In2Zn2) 1.98 2.18 2.73 2.58 2.83 2.72 0.35", "73 (In2Zn2) 1.96 2.20 -2.67 -2.58 -2.80 -2.65 0.98", "74 (In2Zn2) 2.03 2.17 2.64 2.52 2.76 2.64 0.69", "75 (Zn4) 1.91 2.05 1.81 1.66 1.86 1.81 0.89", "76 (InZn3) 1.96 2.25 -1.81 -1.70 -1.93 -1.81 0.12", "77 (InZn3) 1.94 2.17 2.61 2.49 2.76 2.58 0.92", "78 (InZn3) 1.97 2.14 3.87 3.70 4.00 3.86 0.35", "79 (InZn3) 2.01 2.13 -3.51 -3.32 -3.74 -3.50 0.38", "80 (InZn3) 2.01 2.19 -4.07 -3.83 -4.36 -4.06 0.26", "81 (InZn3) 1.97 2.11 3.21 3.04 3.31 3.19 0.56", "82 (Zn4) 1.89 1.98 -2.21 -2.11 -2.28 -2.19 0.79", "83 (Zn4) 1.94 2.02 1.36 1.32 1.38 1.34 0.85", "84 (Zn4) 1.95 2.09 -3.48 -3.34 -3.61 -3.47 0.58", "85 (Zn4) 1.92 1.99 2.51 2.48 2.52 2.51 0.12", "86 (InZn3) 1.93 2.23 -2.42 2.30 -2.56 -2.40 0.98", "87 (Zn4) 1.99 2.05 -1.43 -1.37 -1.46 -1.42 0.97", "88 (InZn3) 1.94 2.16 -2.68 -2.46 -2.86 -2.67 0.56", "89 (InZn3) 1.91 2.22 3.69 3.44 3.89 3.68 0.32", "90 (Zn4) 1.92 1.97 1.58 1.50 1.60 1.57 0.12", "91 (InZn3) 1.97 2.21 -2.29 -2.20 -2.42 -2.28 0.49", "92 (InZn3) 1.94 2.06 1.48 1.37 1.61 1.48 0.58", "93 (InZn3) 1.95 2.18 0.46 0.48 0.46 0.46 0.60", "94 (InZn2) 1.89 2.07 3.30 3.08 3.43 3.29 0.90", "95 (In2Zn2) 1.95 2.37 -2.15 -2.01 -2.28 -2.15 0.74", "96 (Zn4) 1.88 2.13 3.60 3.42 3.68 3.59 0.52", "97 (In2Zn2) 1.91 2.20 1.20 1.11 1.33 1.19 0.98", "98 (Zn4) 1.88 2.09 3.12 2.98 3.19 3.11 0.71", "99 (InZn3) 1.96 2.16 -3.23 -3.13 -3.38 -3.21 0.13", "100 (In2Zn2) 2.01 2.32 3.55 3.35 3.75 3.54 0.36", "101 (Zn4) 1.91 2.03 2.69 2.57 2.76 2.69 0.42", "102 (InZn3) 1.91 2.18 2.06 1.89 2.16 2.06 0.65", "103 (Zn4) 1.92 2.17 1.03 0.95 1.01 1.02 0.41", "104 (Zn4) 1.94 2.03 -2.07 -1.96 -2.17 -2.06 0.25", "105 (In2Zn2) 2.01 2.21 2.48 2.27 2.60 2.47 0.65", "106 (Zn4) 1.97 2.04 3.30 3.06 3.41 3.29 0.40", "107 (In2Zn2) 2.00 2.26 -2.70 -2.57 -2.79 -2.68 0.18", "108 (Zn4) 1.97 2.16 -1.79 -1.71 -1.85 -1.77 0.59", "109 (Zn4) 1.89 2.18 -2.15 -2.08 -2.22 -2.14 0.19", "110 (Zn4) 1.91 2.11 3.78 3.58 3.91 3.77 0.03", "111 (Zn4) 1.86 2.03 -2.71 -2.69 -2.73 -2.71 0.27", "112 (Zn4) 1.88 2.01 1.19 1.12 1.22 1.19 0.43", "113 (Zn4) 1.94 2.14 1.30 1.19 1.40 1.30 0.45", "114 (In2Zn2) 2.02 2.23 2.32 2.21 2.47 2.32 0.32", "115 (Zn4) 1.95 2.01 -1.23 -1.19 -1.25 -1.23 0.29", "116 (Zn4) 1.92 2.11 -1.95 -1.91 -1.98 -1.92 0.13", "117 (InZn3) 1.91 2.23 2.57 2.36 2.70 2.57 0.71", "118 (In2Zn2) 1.99 2.17 2.90 2.79 2.99 2.88 0.27", "119 (InZn3) 1.94 2.13 1.75 1.72 1.79 1.74 0.78", "120 (InZn3) 1.96 2.10 3.15 3.03 3.30 3.15 0.92", "121 (Zn4) 1.96 2.16 2.28 2.11 2.39 2.27 0.48", "122 (Zn5) 1.97 2.46 1.83 1.80 1.84 1.81 0.83", "123 (In2Zn2) 2.02 2.19 -3.06 -2.91 -3.23 -3.03 0.70", "124 (InZn3) 1.93 2.43 2.58 2.45 2.68 2.56 0.77", "125 (In2Zn2) 1.93 2.29 1.71 1.57 1.75 1.70 0.73", "126 (In3Zn) 1.98 2.30 3.32 3.14 3.51 3.31 0.21", "127 (InZn3) 1.91 2.22 2.41 2.29 2.51 2.40 0.70", "128 (InZn2) 1.92 2.06 4.99 4.60 5.25 4.98 0.69", "129 (Zn4) 1.91 2.24 3.76 3.54 3.93 3.74 0.38", "130 (In3Zn) 2.06 2.22 2.66 2.52 2.82 2.67 0.94", "131 (Zn4) 1.94 2.05 4.31 4.09 4.44 4.28 0.24", "132 (Zn4) 1.88 2.03 -1.51 -1.43 -1.58 -1.51 0.71", "133 (In2Zn2) 1.94 2.17 -1.10 -1.06 -1.19 -1.12 0.82", "134 (InZn2) 1.95 2.06 -3.23 -3.06 -3.42 -3.22 0.74", "135 (Zn3) 1.93 1.96 4.28 4.00 4.48 4.26 0.92", "136 (Zn4) 1.93 2.28 0.92 0.86 0.93 0.91 0.75", "137 (Zn4) 1.94 2.06 -1.64 -1.57 -1.68 -1.62 0.63", "138 (Zn4) 1.94 2.02 -1.52 -1.47 -1.57 -1.51 0.52", "139 (InZn3) 1.95 2.21 2.78 2.61 2.88 2.77 0.22", "140 (InZn3) 1.99 2.15 -1.82 -1.72 -1.95 -1.82 0.10", "141 (InZn3) 1.93 2.26 -1.22 -1.19 -1.31 -1.23 0.18", "142 (Zn4) 1.91 2.14 -2.18 -2.10 -2.22 -2.17 0.88", "143 (Zn4) 1.95 2.05 3.22 3.08 3.30 3.20 0.74", "144 (InZn3) 1.94 2.15 -3.46 -3.24 -3.66 -3.45 0.19", "145 (Zn4) 1.93 2.04 -2.31 -2.23 -2.37 -2.30 0.56", "146 (InZn3) 1.89 2.16 2.24 2.11 2.36 2.24 0.42", "147 (In2Zn2) 1.93 2.24 -3.13 -2.94 -3.34 -3.11 0.98", "148 (InZn3) 1.88 2.15 -1.96 1.88 2.05 -1.95 0.99", "149 (Zn5) 1.99 2.21 1.72 1.52 1.79 1.71 0.49"], "mean_size_of_C_Q_MHz": {"all": {"r²SCAN": 2.47, "LAK": 2.34, "HSE06": 2.58, "semicore r²SCAN": 2.46}, "the 4 with 3 metals": {"r²SCAN": 3.95, "LAK": 3.68, "HSE06": 4.15, "semicore r²SCAN": 3.94}, "the 72 with 4 metals": {"r²SCAN": 2.41, "LAK": 2.29, "HSE06": 2.51, "semicore r²SCAN": 2.4}}}, "run_times": ["r²SCAN ground state, with core levels and field gradients, in VASP (150 atoms): 481 s on 16 vCPUs (AMD EPYC).", "LAK ground state, with core levels and field gradients, in VASP (150 atoms): 732 s on 16 vCPUs (AMD EPYC).", "HSE06 ground state, with core levels and field gradients, in VASP (150 atoms): 1,843 s on 16 vCPUs (AMD EPYC).", "semicore r²SCAN ground state, with core levels and field gradients, in VASP (150 atoms): 2,389 s on 16 vCPUs (AMD EPYC)."]}